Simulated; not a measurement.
{"formula": "Pd2PtAu2", "space_group": "R-3m", "property": "Mössbauer parameters", "of": {"nucleus": "197Au"}, "method": {"name": "r²SCAN", "program": "dft", "known_error": "Those of linear gold(I) were 11 to 38% too small, and those of square-planar gold(III) up to 1.9 mm/s off, most of all where the measured one is near zero. These runs use the DFT code's usual PAW data, as the ground state did."}, "notes": ["The hyperfine field rests on the calculated magnetic order, leaves out its orbital and dipolar parts, which can be as large, and isn't given as a value. It has hardly been tested at this nucleus, and may be several times off.", "Spin–orbit coupling is left out, which can move the gradients at and beside Pt and Au. In our tests it moved some heavy elements' by next to nothing, and Bi's in Bi₂Se₃ by over half.", "The gradients are those of the magnetic state, whose order, uneven filling of the orbitals or slight distortion can give a site a gradient or an asymmetry that the structure's symmetry forbids.", "The remaining notes are on the crystal's structure and ground state.", "The magnetic orders were compared without spin–orbit coupling, which is strong on Pt, and can change which is lowest."], "caution": "The crystal's structure or ground state is in some doubt; see the notes after the results.", "structure": {"cell": {"a": 2.823, "c": 34.812}, "sites": [["Pd", "6c", 0, 0, 0.3977], ["Pt", "3a", 0, 0, 0], ["Au", "6c", 0, 0, 0.2023]], "relaxed_in": "r²SCAN", "starting_structure": "a calculated one from the Alexandria database"}, "values": {"sites": {"Au": {"isomer_shift_mm_per_s": null, "quadrupole_splitting_mm_per_s": 0.32, "Vzz_1e21_V_per_m2": 3.04, "asymmetry": 0, "Vzz_axis": "along c", "contact_hyperfine_field_T": null}}}, "ground_state": {"method": "r²SCAN", "program": "dft", "energy_above_hull_meV_per_atom": 55, "magnetic_order": "antiferromagnetic", "kind_of_order_is_decided_in_this_method": false}, "notes_on_the_results": {"notes": ["The parameters are for atoms at rest. Velocities are for the γ ray of 77.3 keV. The splitting has the sign of eQVzz, for the ground level's tabulated quadrupole moment Q of +547 mb (Stone, IAEA, INDC(NDS)-0833, 2021).", "At Au the isomer shift comes out as −0.24 mm/s.", "At Au the calculation gives a contact hyperfine field of size 4.0 T.", "By Löwdin's projections in the DFT code, Au's d orbitals hold 9.75 electrons, and dxy + dx²−y² − (dxz + dyz)/2 − dz² is −0.01, with z along the axis of Vzz. These counts move charge from anions to cations, so they compare only between sites with like neighbours, and to about 0.03 electron. A positive imbalance makes Vzz more positive, but uneven p orbitals, which aren't counted, often outweigh it.", "The isomer shift is against a source in Pt, from the density at the nucleus by a straight line that is fitted to the measured shifts of 12 sites. It misses those by nearly a fifth of their range, so the shift isn't given as a value.", "The remaining notes are on the crystal's structure and ground state.", "The magnetic order is undecided, since the lowest states are too close to rank with confidence. DFT often gives a metal weak moments that the real one lacks, so this one's may not be real.", "Spin–orbit coupling takes the ground state's density of states at the Fermi level from 0.83 to 1.08 per eV per atom. So large a change may come from a sharp peak, and is then unreliable.", "Spin–orbit coupling takes the ground state's largest spin moment from 0.34 to 0.14 μB."]}, "run_times": {"this_property": ["r²SCAN single point with electric field gradients (10 atoms, 2,700 k-points, spin-polarised): 2.2 min on 16 vCPUs (Intel Xeon).", "r²SCAN single point with electric field gradients on a coarser k-mesh as a check (10 atoms, 1,369 k-points, spin-polarised): 35 s on 16 vCPUs (Intel Xeon).", "r²SCAN single point (10 atoms, 676 k-points, spin-polarised): 50 s on 16 vCPUs (AMD EPYC).", "Together these used 58 vCPU-minutes."]}}